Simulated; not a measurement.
{"formula": "Y4Ru3Rh", "space_group": "Pmmm", "property": "optical response and colour of a metal", "method": {"name": "r²SCAN", "program": "dft", "known_error": "In our tests on 21 metals, its reflectance near 633 nm missed the measured one by 4 percentage points in the median, but by 19 to 28 in copper, TiN and AuAl₂, and in an earlier test by 38 in VN."}, "notes": ["The spectrum is that of independent particles, without local fields or spin–orbit coupling. The free electrons' damping isn't calculated, but taken as 0.1 eV. The transitions between bands are smeared by 0.1 eV, and their lifetimes, which would smooth peaks and dips, are left out.", "A reflectance is a flat surface's at normal incidence, and the colour is that of its mirror reflection in daylight. They and ε are means over polarisations. The film is free-standing and has that mean ε, and the sunlight is AM1.5G. The sphere is far smaller than the wavelength, and a value for a range is a mean over photon energy. The dip is the lowest clear local minimum from 390 to 750 nm, and its place is only rough.", "The lowest plasmon is taken as the first energy at which ε₁ rises through zero with an ε₂ under 2, or under 5 if that zero is sharp. The strongest peak of energy loss can lie far higher. Over 8 eV ε₁ often grazes zero, so the plasmon can be many eV wide, and another zero could have counted. Its energy hasn't been tested against measurement."], "structure": {"cell": {"a": 3.403, "b": 4.802, "c": 9.592}, "sites": [["Y", "1a", 0, 0, 0], ["Y", "1c", 0, 0, 0.5], ["Y", "2r", 0, 0.5, 0.2474], ["Ru", "1f", 0.5, 0.5, 0], ["Ru", "2s", 0.5, 0, 0.2515], ["Rh", "1h", 0.5, 0.5, 0.5]], "relaxed_in": "r²SCAN", "starting_structure": "a calculated one from the Alexandria database"}, "values": {"unscreened_plasma_energy_of_free_electrons_eV": 6.19, "least_unscreened_plasma_energy_over_polarisations_eV": 5.89, "polarisation_of_plasmon_and_onset": "none, as they are those of the mean ε", "lowest_plasmon_eV": 11.55, "interband_onset_eV": null, "reflectance_percent": {"450 nm": 36, "550 nm": 44, "633 nm": 49, "650 nm": 50}, "permittivity_at_633_nm": {"ε1": -2.0, "ε2": 11}, "dip_in_reflectance": {"wavelength_nm": 420, "reflectance_percent": 35}, "interband_ε2": {"0.5 eV": 40, "0.75 eV": 18, "1 eV": 12, "1.25 eV": 10, "1.5 eV": 11, "2 eV": 11, "3 eV": 9.3, "5 eV": 10}, "plasmonic_quality_−ε1/ε2_at_633_nm": 0.17, "colour_CIELAB": {"L*": 72, "a*": 1, "b*": 9, "C*": 9}, "sunlight_absorbed_by_an_opaque_piece_percent": 41, "daylight_through_a_10_nm_film_percent": 39, "width_of_hyperbolic_range_eV": 0.0, "absorption_of_a_small_sphere_in_water_um2_per_um3": {"400 to 700 nm": 20, "700 to 1350 nm": 8.0}, "mean_interband_ε2_from_800_to_2500_nm": 16}, "ground_state": {"method": "r²SCAN", "program": "dft", "energy_above_hull_meV_per_atom": 19, "magnetic_order": "none"}, "notes_on_the_results": {"notes": ["The free electrons' plasma energy is 6.19 eV (6.3 along a, 6.3 along b and 5.9 along c). The mean ε₁ first rises through zero at 2.35 eV, but with an ε₂ of 10 that is too damped to count as a plasmon. The lowest zero that is sharp, or has little loss, is the plasmon at 11.55 eV.", "Up to 8 eV, the mean ε₂ of the transitions between bands has local peaks of 16 at 3.9 eV and 8.1 at 6.6 eV. It is already over 1 at 0.3 eV, the lowest energy that is looked at, so no onset is given. A clear window, in which it stays under 1 just above the plasmon, is looked for only where the plasmon lies under 5 eV.", "Between 0.5 and 5 eV, a small sphere of it in water absorbs with its most prominent peak at 2.48 eV, where its cross-section for each volume is 23 μm² per μm³ and ε is 1.0 + 9.0i for the polarisation that absorbs most. By 5 eV that cross-section has risen further, to 53. The sphere's plasmon needs ε₁ near −3.5 and a small ε₂.", "From 2.29 eV to 2.39 eV, ε₁ is negative for one polarisation and positive for another, and that is the widest of several such stretches. But to count as hyperbolic it has to be larger in size than ε₂ in both, and no such range is 0.05 eV wide. Within that stretch it comes nearest at 2.34 eV, where ε is −0.23 + 11i along a, 0.26 + 9.8i along b and −0.13 + 9.7i along c."]}, "run_times": {"this_property": ["r²SCAN single point with independent-particle optics (8 atoms, 378 k-points, 189-point k-mesh for the optics, 142 bands, k·p interpolation between the k-points): 1.9 min on 4 vCPUs (AMD EPYC)."]}}